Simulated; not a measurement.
{"material": "amorphous Si₅₃B₃₀Al₁₇ oxide", "family": "silicate glasses and oxynitrides", "design": {"base": "Si", "second": "B", "second_percent": 30, "third": "Al", "third_percent": 17, "fourth": null, "fourth_percent": 0, "nitrogen": 0}, "nominal_atomic_percent": {"Al": 6.15, "B": 10.85, "O": 63.83, "Si": 19.17}, "method": "One cell of this glass, which learned potentials quenched from the melt and DFT then relaxed. One cell's values scatter about the glass's. Springs kept the hot anions from pairing. So fast a quench leaves more disorder than a real glass has, and the composition may really crystallise or unmix. VASP then calculated the cells in r²SCAN+rVV10 at one k-point, without spin. A cell counts as relaxed if no force is over 0.15 eV/Å. A learned potential proposes how the ions follow a strain or a field, and directions in which it slides are pinned. That can leave one cell's modulus a fifth too high. The moduli are Voigt's averages, an upper bound. Neighbours are counted within 1.32 times the cation's usual distance to its three nearest anions, and their means are over the cations. The mean bond length averages each kind of bond's median. The formation energy is from the elements' crystals and molecules, whose runs had their own cutoff and k-meshes, with no correction. The electrons' responses are plain r²SCAN's. The spectrum is of independent electrons on a finer mesh, with the empty bands raised by HSE06's shift. Tauc's line is fitted where α is 30,000 to 200,000 per cm, and no gap is given where it ends well below the cells' lowest transitions. The index is at 633 nm, from ε∞ in a finite field, with that spectrum's dispersion.", "check_against_measurements": {"summary": "Against measurements on dense films and bulk glasses of oxides and oxynitrides, this method's mean error, and its root-mean-square error in a change, were: density 1% low and 5% (45 cases); Young's modulus 18% low and 21% (29 cases); index 1% high and 3% (34 cases); dielectric constant κ 3% low and 37% (76 cases); Tauc gap 13% low and 23% (31 cases, and 1 with no value). Over amorphous materials of all sorts, they were 1% high and 2% for 50 bond lengths, and 1% high and 13% for 53 coordination numbers. No formation energy or thermal conductivity was compared.", "properties": {"density": {"bar": "met", "least_change_taken_as_resolved": "12%"}, "Young's modulus": {"bar": "missed, with an error in a change of 21% (23% among films), against a bar of 11% and 64% for predicting no change", "least_change_taken_as_resolved": "26%"}, "refractive index": {"bar": "missed, with an error in a change of 4.1% among films, against a bar of 3.5% and 19% for predicting no change", "least_change_taken_as_resolved": "7%"}, "dielectric constant κ": {"bar": "missed, with an error in a change of 37% (45% among films), against a bar of 15% and 90% for predicting no change", "least_change_taken_as_resolved": "57%"}, "Tauc gap": {"bar": "missed, with an error in a change of 23%, against a bar of 9% and 39% for predicting no change", "least_change_taken_as_resolved": "26%"}, "mean bond length": {"bar": "missed, with an error in a change of 2.7% among films, against a bar of 2% and 22% for predicting no change", "least_change_taken_as_resolved": "4%"}, "mean coordination number": {"bar": "missed, with an error in a change of 13% (15% among films), against a bar of 10% and 69% for predicting no change", "least_change_taken_as_resolved": "17%"}}}, "atoms_in_the_cell": {"Al": 7, "B": 11, "O": 65, "Si": 19}, "density_g_per_cm3": 2.436, "youngs_modulus_gpa": 70.229, "mean_coordination": 3.811, "mean_bond_length_angstrom": 1.592, "formation_energy_ev_per_atom": -2.864, "bulk_modulus_gpa": 45.661, "shear_modulus_gpa": 28.235, "failures": [], "structure_from_the_learned_potential": {"cubic_cell_side_angstrom": 10.871, "positions_angstrom": {"Al": [[5.149, 8.588, 7.493], [3.66, 1.143, 1.435], [7.044, 4.228, 9.964], [10.541, 0.903, 7.809], [1.534, 2.061, 10.092], [5.315, 3.38, 1.568], [4.124, 7.557, 2.224]], "B": [[9.244, 2.764, 3.8], [4.162, 10.643, 8.98], [5.924, 0.228, 5.096], [5.389, 1.91, 9.946], [6.152, 5.997, 1.235], [4.851, 8.698, 4.469], [1.505, 10.095, 6.171], [2.615, 9.381, 2.774], [0.326, 8.011, 6.553], [4.604, 3.797, 5.824], [2.39, 0.514, 4.143]], "O": [[1.459, 8.642, 3.173], [3.792, 2.81, 2.427], [2.308, 10.516, 5.191], [3.288, 10.179, 9.966], [6.854, 8.938, 2.094], [4.218, 10.024, 7.778], [4.951, 0.845, 9.223], [9.607, 9.991, 3.637], [4.281, 3.852, 7.14], [0.237, 6.234, 3.143], [2.139, 1.432, 0.659], [5.121, 6.823, 1.038], [0.299, 2.39, 7.273], [4.857, 2.174, 0.352], [8.755, 7.035, 7.923], [5.05, 0.055, 1.742], [0.238, 0.802, 9.577], [3.652, 4.014, 4.837], [9.868, 1.724, 3.154], [3.647, 5.182, 9.354], [1.519, 3.973, 3.222], [9.333, 9.781, 9.805], [8.226, 7.806, 4.077], [2.834, 6.445, 2.517], [2.587, 10.853, 2.878], [5.545, 7.534, 3.791], [3.795, 8.852, 3.481], [7.699, 0.48, 2.318], [7.378, 7.943, 9.814], [4.251, 8.217, 5.786], [7.118, 9.973, 8.308], [4.846, 7.697, 9.013], [6.511, 0.575, 6.282], [2.505, 7.526, 10.051], [10.068, 0.091, 1.174], [6.333, 2.733, 9.49], [0.334, 7.248, 7.641], [5.896, 3.556, 5.492], [6.823, 5.521, 8.879], [6.096, 4.714, 0.628], [8.693, 4.025, 10.479], [7.17, 6.307, 2.115], [10.078, 4.811, 7.623], [8.146, 2.525, 4.579], [3.053, 8.924, 1.363], [0.54, 10.606, 6.888], [3.046, 6.794, 7.489], [2.35, 1.826, 4.375], [10.396, 5.998, 9.884], [1.776, 4.535, 7.627], [10.779, 4.466, 1.209], [9.763, 4.019, 3.657], [6.415, 3.359, 2.857], [0.343, 3.518, 9.68], [8.858, 0.88, 7.608], [1.642, 8.671, 6.41], [2.086, 6.684, 4.96], [2.801, 2.649, 9.05], [0.89, 9.406, 10.777], [5.709, 1.261, 4.233], [6.99, 10.405, 10.869], [6.519, 7.63, 7.13], [5.671, 9.797, 4.774], [10.357, 8.178, 5.534], [8.397, 9.741, 5.963]], "Si": [[10.178, 4.537, 10.599], [7.011, 7.649, 3.041], [0.118, 4.649, 2.803], [9.293, 0.319, 2.58], [7.208, 6.998, 8.443], [7.718, 9.51, 9.751], [10.564, 10.455, 10.606], [3.174, 4.017, 8.296], [9.119, 8.948, 4.789], [6.554, 10.442, 1.565], [2.836, 3.216, 3.701], [10.07, 6.284, 8.312], [1.629, 7.021, 3.397], [3.558, 6.78, 9.06], [0.399, 3.791, 7.948], [2.832, 7.494, 6.097], [7.758, 10.768, 7.041], [6.552, 2.685, 4.291], [2.445, 9.009, 10.698]]}}, "structure_relaxed_by_dft": {"cubic_cell_side_angstrom": 10.865, "positions_angstrom": {"Al": [[5.143, 8.574, 7.473], [3.649, 1.147, 1.445], [7.036, 4.222, 9.961], [10.539, 0.897, 7.8], [1.524, 2.048, 10.091], [5.303, 3.378, 1.563], [4.121, 7.562, 2.198]], "B": [[9.235, 2.766, 3.795], [4.152, 10.633, 8.956], [5.919, 0.234, 5.092], [5.38, 1.901, 9.939], [6.149, 6.001, 1.22], [4.857, 8.692, 4.46], [1.515, 10.085, 6.176], [2.621, 9.386, 2.771], [0.335, 8.004, 6.548], [4.61, 3.804, 5.833], [2.395, 0.524, 4.15]], "O": [[1.468, 8.642, 3.18], [3.779, 2.822, 2.424], [2.31, 10.515, 5.195], [3.261, 10.169, 9.93], [6.856, 8.943, 2.1], [4.217, 10.012, 7.752], [4.942, 0.839, 9.213], [9.606, 9.993, 3.634], [4.274, 3.84, 7.148], [0.231, 6.244, 3.132], [2.125, 1.416, 0.666], [5.123, 6.836, 1.016], [0.31, 2.383, 7.266], [4.842, 2.171, 0.353], [8.755, 7.043, 7.937], [5.042, 0.063, 1.743], [0.235, 0.795, 9.566], [3.661, 4.027, 4.84], [9.872, 1.73, 3.15], [3.656, 5.173, 9.364], [1.511, 3.986, 3.248], [9.317, 9.763, 9.796], [8.232, 7.803, 4.075], [2.841, 6.441, 2.516], [2.59, 10.859, 2.88], [5.552, 7.524, 3.785], [3.814, 8.854, 3.458], [7.697, 0.491, 2.313], [7.357, 7.93, 9.814], [4.247, 8.208, 5.773], [7.108, 9.958, 8.298], [4.846, 7.701, 9.005], [6.515, 0.578, 6.276], [2.5, 7.515, 10.039], [10.061, 0.091, 1.166], [6.333, 2.724, 9.495], [0.337, 7.232, 7.63], [5.905, 3.57, 5.501], [6.819, 5.511, 8.873], [6.08, 4.712, 0.623], [8.68, 4.03, 10.494], [7.174, 6.312, 2.095], [10.065, 4.801, 7.62], [8.136, 2.511, 4.569], [3.048, 8.921, 1.35], [0.542, 10.583, 6.894], [3.057, 6.771, 7.484], [2.365, 1.835, 4.386], [10.398, 5.988, 9.882], [1.772, 4.54, 7.647], [10.786, 4.456, 1.213], [9.743, 4.03, 3.654], [6.398, 3.368, 2.856], [0.332, 3.502, 9.68], [8.856, 0.879, 7.609], [1.658, 8.66, 6.419], [2.077, 6.677, 4.959], [2.791, 2.641, 9.059], [0.877, 9.389, 10.762], [5.691, 1.276, 4.238], [6.973, 10.396, 10.861], [6.51, 7.608, 7.115], [5.669, 9.795, 4.776], [10.373, 8.184, 5.52], [8.4, 9.733, 5.965]], "Si": [[10.174, 4.528, 10.602], [7.017, 7.646, 3.037], [0.112, 4.655, 2.808], [9.295, 0.327, 2.575], [7.2, 6.989, 8.436], [7.7, 9.498, 9.746], [10.549, 10.442, 10.593], [3.174, 4.009, 8.307], [9.126, 8.947, 4.786], [6.549, 10.446, 1.566], [2.835, 3.231, 3.712], [10.066, 6.276, 8.309], [1.63, 7.017, 3.394], [3.565, 6.77, 9.06], [0.397, 3.784, 7.949], [2.837, 7.476, 6.096], [7.756, 10.76, 7.038], [6.546, 2.696, 4.294], [2.435, 9.002, 10.681]]}}, "run_times": ["melt and quench on the learned potential PET-MAD-S 1.6 (with VASP's single points, to correct its pressure), 5 runs (97 to 102 atoms): 5,154 to 6,403 s each on 4 vCPUs (AMD EPYC).", "r²SCAN+rVV10 relaxation in VASP, 6 runs (97 to 102 atoms): 203 to 426 s each on 16 vCPUs (AMD EPYC, Intel Xeon).", "r²SCAN response to a field in VASP, 4 runs (97 to 102 atoms): 611 to 1,611 s each on 16 vCPUs (AMD EPYC, Intel Xeon).", "r²SCAN response to a field in VASP (again, by damped steps, as the Born charges had missed their sum rule), 4 runs (97 to 102 atoms): 1,085 to 2,347 s each on 16 vCPUs (AMD EPYC, Intel Xeon).", "r²SCAN+rVV10 force constants in VASP, 4 runs (97 to 102 atoms): 500 to 812 s each on 16 vCPUs (AMD EPYC).", "r²SCAN+rVV10 elastic constants in VASP, 6 runs (97 to 102 atoms): 584 to 1,267 s each on 16 vCPUs (AMD EPYC, Intel Xeon).", "HSE06 levels in VASP, 4 runs (97 to 102 atoms): 117 to 167 s each on 16 vCPUs (AMD EPYC, Intel Xeon).", "r²SCAN optical spectrum in VASP, 4 runs (97 to 102 atoms): 427 to 579 s each on 16 vCPUs (AMD EPYC, Intel Xeon).", "melt and quench on the learned potential PET-MAD-S 1.6 (102 atoms): 4,492 s on 4 vCPUs (AMD EPYC)."]}